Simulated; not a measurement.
{"material": "Nb on AlGaAs₂(001)", "family": "semiconductors under one contact", "design": {"semiconductor": "AlGaAs2", "face": "(001)", "contact": "Nb"}, "name": "Nb on AlGaAs₂(001)", "semiconductor": "AlGaAs2", "semiconductor_face": "(001)", "contact": "Nb", "contact_structure": "bcc", "contact_space_group": "Im-3m", "spin": "none, so any magnetic order is left out", "terminating_element": null, "segregated_element": null, "method": "Periodic cells of alternating semiconductor and contact, each with two interfaces and its own orientation of the contact, which takes the strain. The learned potential PET-MAD chose each cell's endings and arrangement. Our DFT code then relaxed all but the semiconductor's middle in r²SCAN (PAW, 480 eV). A barrier joins r²SCAN's Fermi level to the bulk's HSE06 band edges through the electrostatic potential in that middle, with spin–orbit coupling in the valence edge. It and the interface energy are means of the cell's two interfaces. The interface energy is against the bulk semiconductor and the strained contact, whose strain energy is the learned potential's, at the chemical potentials given, which are in the middle of any range that is left free, and against the pure element for any added atoms. That with no reservoir has each cell at the potentials that favour it least, of those that the two crystals allow with the difference between the two mixed elements held as given. A relaxation has settled once its forces are under 0.12 eV/Å and the next step promises under 0.03 eV, or once they are under 0.35 eV/Å and two steps have gained under 0.03 eV.", "check_against_measurements": {"summary": "The calculated electron barriers were compared with 84 published values, for cleanly laid metals and a few silicides on 16 semiconductors, and their difference between two semiconductors under one contact was 0.42 eV off (root mean square), or 0.38 eV without two partly finished cases. Diamond, SiC, GaN and ZnO were then set aside, as their barriers had been 0.6 to 1.2 eV off in separate checks of changing the contact, and on the other eleven it was 0.30 eV off, against 0.58 eV for predicting none, with barriers that were 0.16 eV too low on average, and nearly 0.4 eV on ZnS, ZnTe and CdTe. The difference between two contacts on one III–V crystal was worse than predicting none, and so was that between two nitrides or other such compounds on Si or Ge. On Ge, counting a later comparison, six of the seven contacts that were calculated under 0.35 eV measure 0.49 to 0.60. The ordered alloys, InAs, GaSb, AlSb, AlP, BP, BAs, BeTe, CdSe, the polar faces of CdS, compound contacts on any of these but Si and Ge, hole barriers, interface energies and the effect of changing the face are unchecked.", "properties": {"electron barrier": {"bar": "missed, with an error in a change of 0.42 eV, against a bar of 0.40 and 1.50 for predicting no change, once two partly finished cases are counted", "least_change_taken_as_resolved": "0.45 eV"}}, "failed": {"a barrier's change between two contacts on one III–V crystal": "an error in a change of 0.22 eV, against a bar of 0.40 and 0.17 for predicting no change", "a barrier's change between two nitrides or other such compounds on Si or Ge": "an error in a change of 0.36 eV, against a bar of 0.40 and 0.26 for predicting no change"}}, "notes": ["arsenic's chemical potential is against its layers as r²SCAN relaxed them, which lie much further apart than in grey arsenic", "every interface is clean and at 0 K; the search lets the outer 3 to 4 Å of each crystal mix, which for a reactive metal can take up most or all of the contact, as that may be only 11 Å thick", "the search is short and can miss the lowest arrangement, and the barriers have no image lowering or band bending", "the k-mesh is shifted to leave out the zone's centre, so states at a band's very edge aren't sampled; a negative barrier means that the Fermi level lies in the band, and its size is rough", "VASP supplied the band edges' small steps from the k-mesh to the true extrema, and the spin–orbit shift", "the two mixed elements' chemical potentials differ as the energies of formation of AlAs and GaAs do, or as nearly as the contact allows", "AlGaAs₂ is an ordered crystal, which stands for the alloy with equal parts", "a parent compound's calculated gap is 0.2 to 0.4 eV too narrow, so this crystal's is probably narrower than the real alloy's"], "caution": "Some of these results are doubtful; see the notes after them.", "electron_barrier_eV": 0.89, "hole_barrier_eV": 0.85, "hse06_band_gap_eV": 1.74, "interface_energy_J_per_m2": 0.37, "interface_energy_with_no_reservoir_J_per_m2": 0.63, "values_are": "means over the cells", "cells_without_a_result": 0, "barrier_standard_error_eV": 0.07, "barrier_standard_error_is": "from the 0.14 eV by which such a contact's cells usually scatter", "chemical_potentials_against_the_elements_eV": {"Al": -0.79, "Ga": -0.45, "As": -0.45, "Nb": 0.0}, "cells": [{"contact_face": "(110)", "contact_strains_percent": [-0.7, -6.4], "area_angstrom2": 64.5, "formula": "Al16As36Ga16Nb46", "electron_barrier_eV": 0.86, "hole_barrier_eV": 0.88, "interface_energy_J_per_m2": 0.27, "rough_electron_barriers_at_the_semiconductors_upper_and_lower_faces_from_the_field_in_its_middle_eV": [0.73, 0.98], "k_mesh": [4, 4, 1], "largest_force_eV_per_angstrom": 0.066, "relaxation_settled": true, "thickest_mixed_layer_angstrom": 0.6, "contact_atoms": 46, "contact_atoms_over_3.6_angstrom_from_the_semiconductors": 18, "structure_from_the_learned_potential": {"lattice_angstrom": [[8.029, 0.0, 0.0], [0.0, 8.029, 0.0], [-0.744, 2.784, 36.144]], "species": ["Nb", "Nb", "Nb", "Nb", "Nb", "Nb", "Nb", "Nb", "Nb", "As", "As", "Nb", "Nb", "As", "Nb", "Nb", "Nb", "As", "Al", "Al", "Al", "Al", "As", "As", "As", "As", "Ga", "Ga", "Ga", "Ga", "As", "As", "As", "As", "Al", "Al", "Al", "Al", "As", "As", "As", "As", "Ga", "Ga", "Ga", "Ga", "As", "As", "As", "As", "Al", "Al", "Al", "Al", "As", "As", "As", "As", "Ga", "Ga", "Ga", "Ga", "As", "As", "As", "As", "Al", "Al", "Al", "Al", "As", "As", "As", "As", "Ga", "Ga", "Ga", "Ga", "As", "Nb", "Nb", "Nb", "Nb", "As", "Nb", "As", "As", "Nb", "Nb", "Nb", "Nb", "Nb", "Nb", "Nb", "Nb", "Nb", "Nb", "Nb", "Nb", "Nb", "Nb", "Nb", "Nb", "Nb", "Nb", "Nb", "Nb", "Nb", "Nb", "Nb", "Nb", "Nb", "Nb", "Nb"], "cartesian_positions_angstrom": [[6.921, 4.061, -14.73], [1.574, 7.489, -14.69], [4.25, 3.14, -14.658], [4.309, 0.474, -14.633], [1.555, 4.876, -14.546], [6.917, 6.698, -14.54], [1.673, 2.147, -14.489], [6.995, 1.406, -14.514], [4.255, 5.81, -14.438], [0.198, 3.192, -12.554], [0.179, 0.09, -12.501], [5.596, 3.081, -12.276], [2.638, 7.017, -12.234], [3.425, 1.574, -12.207], [2.666, 4.111, -12.119], [5.616, 0.026, -12.133], [7.804, 5.646, -11.984], [4.941, 5.542, -11.8], [2.026, 5.499, -9.914], [6.039, 1.557, -9.91], [2.196, 2.618, -9.857], [5.876, 6.802, -9.69], [7.964, 5.958, -8.654], [0.096, 1.983, -8.653], [4.105, 2.042, -8.447], [3.914, 6.082, -8.409], [0.049, 8.031, -7.18], [8.0, 3.958, -7.153], [4.058, 4.047, -7.038], [3.963, 0.061, -7.012], [6.056, -0.003, -5.701], [6.059, 4.013, -5.646], [1.962, -0.001, -5.637], [1.99, 4.018, -5.69], [6.022, 6.022, -4.256], [6.022, 2.007, -4.256], [2.007, 6.022, -4.256], [2.007, 2.007, -4.256], [0.0, 6.022, -2.844], [0.0, 2.007, -2.844], [4.015, 6.022, -2.844], [4.015, 2.007, -2.844], [0.0, 0.0, -1.422], [0.0, 4.015, -1.422], [4.015, 0.0, -1.422], [4.015, 4.015, -1.422], [6.022, 0.0, 0.0], [6.022, 4.015, 0.0], [2.007, 0.0, 0.0], [2.007, 4.015, 0.0], [6.022, 6.022, 1.411], [6.022, 2.007, 1.411], [2.007, 6.022, 1.411], [2.007, 2.007, 1.411], [0.0, 6.022, 2.822], [0.0, 2.007, 2.822], [4.015, 6.022, 2.822], [4.015, 2.007, 2.822], [0.0, 0.0, 4.245], [0.0, 4.015, 4.245], [4.015, 0.0, 4.245], [4.015, 4.015, 4.245], [6.048, -0.016, 5.668], [6.035, 4.017, 5.703], [1.975, -0.005, 5.661], [2.003, 4.015, 5.681], [1.976, 1.994, 7.06], [1.956, 6.031, 7.074], [6.057, 1.976, 7.087], [6.038, 6.039, 7.125], [3.983, 1.882, 8.413], [3.944, 6.17, 8.475], [0.032, 5.99, 8.62], [0.05, 1.978, 8.606], [4.558, 4.022, 9.348], [7.13, 3.97, 9.725], [7.334, 7.992, 9.879], [4.853, 0.036, 9.912], [2.68, 3.887, 11.218], [0.505, 2.408, 11.525], [3.529, 6.329, 11.57], [0.491, 5.384, 11.618], [3.497, 1.464, 11.773], [1.391, 7.95, 11.793], [5.458, 3.974, 11.89], [6.091, 6.449, 12.136], [6.098, 1.536, 12.195], [2.213, 4.108, 13.851], [4.858, 7.796, 14.061], [7.514, 3.2, 14.066], [7.59, 0.471, 14.054], [2.205, 6.803, 14.094], [2.126, 1.466, 14.159], [4.801, 5.096, 14.25], [7.53, 5.801, 14.233], [4.788, 2.409, 14.37], [6.246, 1.398, 16.62], [3.548, 0.542, 16.626], [0.886, 7.623, 16.6], [6.251, 4.073, 16.645], [3.494, 3.24, 16.665], [0.85, 2.28, 16.558], [6.248, 6.779, 16.588], [3.552, 5.907, 16.6], [0.912, 4.946, 16.586], [4.919, 2.317, 19.122], [2.239, 1.382, 19.07], [7.562, 0.492, 19.09], [4.913, 4.996, 19.075], [2.226, 4.064, 19.066], [7.583, 3.194, 19.111], [4.848, 7.69, 19.056], [2.2, 6.75, 19.106], [7.591, 5.853, 19.096]]}, "structure_relaxed_in_r2scan": {"lattice_angstrom": [[8.029, 0.0, 0.0], [0.0, 8.029, 0.0], [-0.726, 2.768, 36.121]], "species": ["Nb", "Nb", "Nb", "Nb", "Nb", "Nb", "Nb", "Nb", "Nb", "As", "As", "Nb", "Nb", "As", "Nb", "Nb", "Nb", "As", "Al", "Al", "Al", "Al", "As", "As", "As", "As", "Ga", "Ga", "Ga", "Ga", "As", "As", "As", "As", "Al", "Al", "Al", "Al", "As", "As", "As", "As", "Ga", "Ga", "Ga", "Ga", "As", "As", "As", "As", "Al", "Al", "Al", "Al", "As", "As", "As", "As", "Ga", "Ga", "Ga", "Ga", "As", "As", "As", "As", "Al", "Al", "Al", "Al", "As", "As", "As", "As", "Ga", "Ga", "Ga", "Ga", "As", "Nb", "Nb", "Nb", "Nb", "As", "Nb", "As", "As", "Nb", "Nb", "Nb", "Nb", "Nb", "Nb", "Nb", "Nb", "Nb", "Nb", "Nb", "Nb", "Nb", "Nb", "Nb", "Nb", "Nb", "Nb", "Nb", "Nb", "Nb", "Nb", "Nb", "Nb", "Nb", "Nb", "Nb"], "cartesian_positions_angstrom": [[6.896, 4.076, -14.71], [1.534, 7.518, -14.67], [4.221, 3.146, -14.672], [4.274, 0.482, -14.616], [1.542, 4.901, -14.544], [6.87, 6.708, -14.53], [1.645, 2.189, -14.537], [6.989, 1.41, -14.525], [4.215, 5.858, -14.498], [0.215, 3.216, -12.566], [0.145, 0.103, -12.476], [5.592, 3.058, -12.319], [2.656, 7.026, -12.243], [3.401, 1.583, -12.2], [2.687, 4.104, -12.154], [5.577, 0.017, -12.158], [7.817, 5.651, -12.024], [4.968, 5.519, -11.85], [2.033, 5.496, -9.922], [6.052, 1.579, -9.936], [2.191, 2.606, -9.87], [5.888, 6.769, -9.747], [7.978, 5.96, -8.641], [0.1, 1.971, -8.641], [4.097, 2.024, -8.456], [3.943, 6.081, -8.425], [0.065, 8.014, -7.174], [7.988, 3.954, -7.157], [4.049, 4.037, -7.054], [3.973, 0.042, -7.014], [6.064, -0.001, -5.703], [6.045, 4.012, -5.652], [1.976, 0.001, -5.634], [1.982, 4.017, -5.7], [6.022, 6.022, -4.256], [6.022, 2.007, -4.256], [2.007, 6.022, -4.256], [2.007, 2.007, -4.256], [0.0, 6.022, -2.844], [0.0, 2.007, -2.844], [4.015, 6.022, -2.844], [4.015, 2.007, -2.844], [0.0, 0.0, -1.422], [0.0, 4.015, -1.422], [4.015, 0.0, -1.422], [4.015, 4.015, -1.422], [6.022, 0.0, 0.0], [6.022, 4.015, 0.0], [2.007, 0.0, 0.0], [2.007, 4.015, 0.0], [6.022, 6.022, 1.411], [6.022, 2.007, 1.411], [2.007, 6.022, 1.411], [2.007, 2.007, 1.411], [0.0, 6.022, 2.822], [0.0, 2.007, 2.822], [4.015, 6.022, 2.822], [4.015, 2.007, 2.822], [0.0, 0.0, 4.245], [0.0, 4.015, 4.245], [4.015, 0.0, 4.245], [4.015, 4.015, 4.245], [6.045, -0.02, 5.651], [6.035, 4.021, 5.678], [1.973, -0.009, 5.664], [1.997, 4.016, 5.677], [1.98, 1.997, 7.071], [1.957, 6.023, 7.094], [6.06, 1.98, 7.057], [6.029, 6.035, 7.114], [4.011, 1.931, 8.372], [3.958, 6.167, 8.464], [0.005, 5.975, 8.617], [0.03, 1.986, 8.597], [4.55, 4.036, 9.435], [7.114, 3.962, 9.769], [7.219, 7.995, 9.811], [4.745, 0.079, 9.915], [2.65, 3.86, 11.271], [0.478, 2.409, 11.605], [3.534, 6.313, 11.647], [0.461, 5.393, 11.678], [3.482, 1.45, 11.929], [1.379, 7.958, 11.819], [5.461, 3.967, 11.97], [6.074, 6.439, 12.111], [6.1, 1.536, 12.233], [2.227, 4.129, 13.924], [4.899, 7.782, 14.117], [7.53, 3.215, 14.103], [7.59, 0.501, 14.115], [2.216, 6.815, 14.118], [2.122, 1.468, 14.258], [4.827, 5.101, 14.312], [7.53, 5.835, 14.244], [4.807, 2.415, 14.42], [6.267, 1.412, 16.672], [3.578, 0.529, 16.663], [0.927, 7.614, 16.583], [6.292, 4.06, 16.666], [3.533, 3.227, 16.71], [0.877, 2.303, 16.611], [6.3, 6.787, 16.616], [3.596, 5.881, 16.624], [0.949, 4.948, 16.588], [4.95, 2.311, 19.12], [2.253, 1.386, 19.063], [7.566, 0.476, 19.112], [4.938, 4.998, 19.09], [2.265, 4.068, 19.085], [7.62, 3.189, 19.12], [4.859, 7.685, 19.07], [2.226, 6.776, 19.082], [7.597, 5.854, 19.06]]}}, {"contact_face": "(110)", "contact_strains_percent": [5.3, -0.7], "area_angstrom2": 48.4, "formula": "Al12As29Ga12Nb34", "electron_barrier_eV": 0.86, "hole_barrier_eV": 0.88, "interface_energy_J_per_m2": 0.36, "k_mesh": [6, 4, 1], "largest_force_eV_per_angstrom": 0.102, "relaxation_settled": true, "thickest_mixed_layer_angstrom": 0.5, "contact_atoms": 34, "contact_atoms_over_3.6_angstrom_from_the_semiconductors": 16, "structure_from_the_learned_potential": {"lattice_angstrom": [[4.015, 4.015, 0.0], [-8.029, 4.015, 0.0], [2.693, 0.797, 38.178]], "species": ["Nb", "Nb", "Nb", "Nb", "Nb", "Nb", "As", "Nb", "Nb", "Nb", "Nb", "Nb", "As", "As", "As", "Al", "Al", "Al", "As", "As", "As", "Ga", "Ga", "Ga", "As", "As", "As", "Al", "Al", "Al", "As", "As", "As", "Ga", "Ga", "Ga", "As", "As", "As", "Al", "Al", "Al", "As", "As", "As", "Ga", "Ga", "Ga", "As", "As", "As", "Al", "Al", "Al", "As", "As", "As", "Ga", "Ga", "Ga", "As", "As", "As", "Nb", "Nb", "Nb", "Nb", "Nb", "As", "Nb", "Nb", "Nb", "Nb", "Nb", "Nb", "Nb", "Nb", "Nb", "Nb", "Nb", "Nb", "Nb", "Nb", "Nb", "Nb", "Nb", "Nb"], "cartesian_positions_angstrom": [[-5.011, 4.781, -15.791], [-3.046, 6.879, -15.657], [2.332, 4.25, -15.604], [-2.302, 3.585, -15.582], [-0.306, 5.557, -15.55], [0.347, 2.188, -15.546], [-5.401, 6.294, -13.762], [-4.612, 3.333, -13.414], [-2.74, 5.424, -13.376], [0.232, 0.406, -13.268], [0.182, 3.939, -13.268], [-2.046, 2.094, -13.173], [2.164, 4.126, -11.388], [-1.824, 4.022, -11.365], [-6.085, 3.902, -11.337], [2.006, 2.021, -10.01], [-2.009, 2.026, -9.883], [-2.03, 5.995, -9.862], [0.029, 2.04, -8.538], [-4.058, 5.998, -8.519], [-0.0, 6.026, -8.495], [-8.023, 4.024, -7.124], [0.018, 4.017, -7.077], [-4.031, 4.016, -7.068], [-6.037, 4.013, -5.667], [2.027, 4.018, -5.673], [-2.004, 4.015, -5.673], [-2.007, 6.022, -4.256], [2.007, 2.007, -4.256], [-2.007, 2.007, -4.256], [0.0, 6.022, -2.844], [-4.015, 6.022, -2.844], [0.0, 2.007, -2.844], [-4.015, 4.015, -1.422], [0.0, 0.0, -1.422], [0.0, 4.015, -1.422], [-6.022, 4.015, 0.0], [2.007, 4.015, 0.0], [-2.007, 4.015, 0.0], [-2.007, 6.022, 1.411], [2.007, 2.007, 1.411], [-2.007, 2.007, 1.411], [0.0, 6.022, 2.822], [-4.015, 6.022, 2.822], [0.0, 2.007, 2.822], [-4.015, 4.015, 4.245], [0.0, 0.0, 4.245], [0.0, 4.015, 4.245], [-6.027, 4.003, 5.675], [2.015, 4.027, 5.671], [-2.009, 4.004, 5.673], [2.014, 2.012, 7.056], [-2.03, 6.003, 7.082], [-1.995, 2.01, 7.1], [-0.018, 5.998, 8.484], [0.039, 2.03, 8.504], [-4.044, 5.995, 8.509], [-0.002, 0.002, 9.869], [-4.061, 3.969, 9.898], [0.045, 4.028, 9.946], [-2.072, 3.975, 11.34], [2.1, 4.279, 11.372], [-6.086, 3.717, 11.404], [-1.759, 2.214, 13.264], [-4.147, 3.963, 13.26], [-2.086, 5.763, 13.279], [0.928, 1.079, 13.412], [-4.956, 6.993, 13.424], [0.249, 4.102, 13.778], [-6.624, 3.352, 15.599], [-1.95, 3.974, 15.625], [2.651, 4.593, 15.64], [-4.599, 5.323, 15.63], [-3.961, 2.014, 15.632], [0.689, 2.525, 15.799], [-2.276, 5.643, 17.902], [0.368, 4.279, 17.968], [-4.983, 6.95, 17.959], [-4.296, 3.645, 17.937], [-1.65, 2.27, 17.936], [-6.989, 4.91, 18.004], [-1.959, 3.916, 20.197], [0.708, 2.652, 20.263], [-4.67, 5.302, 20.278], [0.037, 5.953, 20.238], [2.727, 4.639, 20.324], [-2.652, 7.302, 20.22]]}, "structure_relaxed_in_r2scan": {"lattice_angstrom": [[4.015, 4.015, 0.0], [-8.029, 4.015, 0.0], [2.625, 0.764, 38.084]], "species": ["Nb", "Nb", "Nb", "Nb", "Nb", "Nb", "As", "Nb", "Nb", "Nb", "Nb", "Nb", "As", "As", "As", "Al", "Al", "Al", "As", "As", "As", "Ga", "Ga", "Ga", "As", "As", "As", "Al", "Al", "Al", "As", "As", "As", "Ga", "Ga", "Ga", "As", "As", "As", "Al", "Al", "Al", "As", "As", "As", "Ga", "Ga", "Ga", "As", "As", "As", "Al", "Al", "Al", "As", "As", "As", "Ga", "Ga", "Ga", "As", "As", "As", "Nb", "Nb", "Nb", "Nb", "Nb", "As", "Nb", "Nb", "Nb", "Nb", "Nb", "Nb", "Nb", "Nb", "Nb", "Nb", "Nb", "Nb", "Nb", "Nb", "Nb", "Nb", "Nb", "Nb"], "cartesian_positions_angstrom": [[-4.948, 4.806, -15.757], [-2.982, 6.906, -15.635], [2.4, 4.277, -15.597], [-2.227, 3.598, -15.574], [-0.24, 5.592, -15.494], [0.387, 2.224, -15.536], [-5.346, 6.317, -13.737], [-4.488, 3.442, -13.356], [-2.604, 5.533, -13.319], [0.274, 0.485, -13.288], [0.13, 3.901, -13.264], [-2.017, 2.073, -13.201], [2.125, 4.117, -11.371], [-2.01, 3.97, -11.365], [-6.113, 3.84, -11.327], [1.975, 1.993, -10.05], [-2.029, 1.99, -9.868], [-2.062, 5.947, -9.854], [0.022, 2.034, -8.539], [-4.096, 5.979, -8.523], [-0.03, 6.01, -8.488], [-8.04, 4.011, -7.133], [0.008, 4.005, -7.074], [-4.052, 4.005, -7.069], [-6.055, 4.009, -5.667], [2.018, 4.017, -5.672], [-2.018, 4.012, -5.675], [-2.007, 6.022, -4.256], [2.007, 2.007, -4.256], [-2.007, 2.007, -4.256], [0.0, 6.022, -2.844], [-4.015, 6.022, -2.844], [0.0, 2.007, -2.844], [-4.015, 4.015, -1.422], [0.0, 0.0, -1.422], [0.0, 4.015, -1.422], [-6.022, 4.015, 0.0], [2.007, 4.015, 0.0], [-2.007, 4.015, 0.0], [-2.007, 6.022, 1.411], [2.007, 2.007, 1.411], [-2.007, 2.007, 1.411], [0.0, 6.022, 2.822], [-4.015, 6.022, 2.822], [0.0, 2.007, 2.822], [-4.015, 4.015, 4.245], [0.0, 0.0, 4.245], [0.0, 4.015, 4.245], [-6.027, 4.008, 5.67], [2.016, 4.036, 5.664], [-2.008, 4.013, 5.666], [2.023, 2.021, 7.054], [-2.02, 6.009, 7.091], [-1.991, 2.021, 7.103], [-0.01, 6.012, 8.494], [0.051, 2.067, 8.494], [-4.037, 5.998, 8.51], [-0.001, 0.03, 9.843], [-4.056, 3.982, 9.941], [0.054, 4.052, 9.983], [-2.065, 3.951, 11.36], [2.134, 4.312, 11.358], [-6.107, 3.647, 11.389], [-1.762, 2.229, 13.328], [-4.193, 3.971, 13.253], [-2.164, 5.742, 13.296], [0.934, 1.039, 13.386], [-4.994, 6.973, 13.395], [0.276, 4.164, 13.787], [-6.646, 3.357, 15.584], [-1.951, 3.995, 15.628], [2.663, 4.604, 15.641], [-4.616, 5.328, 15.62], [-3.974, 2.049, 15.662], [0.684, 2.53, 15.769], [-2.283, 5.629, 17.884], [0.361, 4.284, 17.971], [-4.974, 6.953, 17.904], [-4.304, 3.654, 17.928], [-1.658, 2.27, 17.927], [-6.986, 4.917, 17.97], [-1.954, 3.898, 20.184], [0.7, 2.64, 20.196], [-4.689, 5.296, 20.202], [0.03, 5.949, 20.207], [2.71, 4.63, 20.285], [-2.652, 7.277, 20.163]]}}, {"contact_face": "(211)", "contact_strains_percent": [4.6, -3.9], "area_angstrom2": 80.6, "formula": "Al18As45Ga20Nb58", "electron_barrier_eV": 0.98, "hole_barrier_eV": 0.76, "interface_energy_J_per_m2": 0.41, "rough_electron_barriers_at_the_semiconductors_upper_and_lower_faces_from_the_field_in_its_middle_eV": [1.1, 0.85], "k_mesh": [4, 4, 1], "largest_force_eV_per_angstrom": 0.11, "relaxation_settled": true, "thickest_mixed_layer_angstrom": 2.5, "contact_atoms": 58, "contact_atoms_over_3.6_angstrom_from_the_semiconductors": 27, "structure_from_the_learned_potential": {"lattice_angstrom": [[4.015, 8.029, 0.0], [-8.029, 4.015, 0.0], [3.579, -2.27, 36.003]], "species": ["Nb", "Nb", "Nb", "Nb", "Nb", "Nb", "Nb", "Nb", "Nb", "Nb", "Nb", "Nb", "As", "As", "As", "Nb", "Nb", "Nb", "As", "As", "Al", "Al", "Al", "As", "As", "As", "As", "As", "Ga", "Ga", "Ga", "Ga", "Ga", "As", "As", "As", "As", "As", "Al", "Al", "Al", "Al", "Al", "As", "As", "As", "As", "As", "Ga", "Ga", "Ga", "Ga", "Ga", "As", "As", "As", "As", "As", "Al", "Al", "Al", "Al", "Al", "As", "As", "As", "As", "As", "Ga", "Ga", "Ga", "Ga", "Ga", "As", "As", "As", "As", "As", "Al", "Al", "Al", "Al", "Al", "As", "As", "As", "As", "As", "Ga", "Ga", "Ga", "Nb", "Nb", "Ga", "Ga", "Nb", "As", "As", "As", "Nb", "Nb", "Nb", "Nb", "As", "As", "Nb", "Nb", "Nb", "Nb", "Nb", "Nb", "Nb", "Nb", "Nb", "Nb", "Nb", "Nb", "Nb", "Nb", "Nb", "Nb", "Nb", "Nb", "Nb", "Nb", "Nb", "Nb", "Nb", "Nb", "Nb", "Nb", "Nb", "Nb", "Nb", "Nb", "Nb", "Nb", "Nb", "Nb", "Nb", "Nb"], "cartesian_positions_angstrom": [[-2.236, 6.769, -14.185], [-3.601, 4.046, -14.014], [-0.933, 9.429, -13.993], [3.178, 7.494, -13.898], [1.838, 4.825, -13.849], [0.487, 2.153, -13.793], [0.653, 7.496, -12.784], [-3.378, 9.56, -12.604], [-2.061, 2.186, -12.58], [-4.491, 6.855, -12.489], [-5.952, 4.234, -12.441], [-0.888, 4.959, -12.442], [-1.826, 7.578, -11.689], [1.166, 3.592, -11.579], [-3.418, 4.341, -11.441], [-0.308, 0.58, -11.178], [-0.576, 9.972, -11.15], [2.301, 5.933, -10.851], [1.276, 8.292, -10.482], [-2.959, 10.588, -10.27], [-5.885, 5.784, -10.039], [-1.942, 2.683, -9.819], [-1.932, 5.821, -9.812], [0.244, 5.954, -8.701], [0.103, 1.916, -8.579], [-3.991, 6.054, -8.485], [-3.984, 2.148, -8.497], [-4.444, 10.007, -8.446], [0.066, 8.019, -7.212], [0.035, 4.054, -7.15], [3.929, 8.015, -7.06], [-3.986, 8.02, -7.048], [-4.058, 4.064, -7.026], [-6.077, 4.014, -5.66], [2.01, 4.007, -5.668], [1.964, 8.038, -5.643], [-1.982, 4.014, -5.694], [-1.943, 8.031, -5.716], [-2.007, 10.037, -4.256], [-6.022, 6.022, -4.256], [2.007, 6.022, -4.256], [-2.007, 2.007, -4.256], [-2.007, 6.022, -4.256], [0.0, 10.037, -2.844], [-4.015, 6.022, -2.844], [-4.015, 10.037, -2.844], [0.0, 2.007, -2.844], [0.0, 6.022, -2.844], [-4.015, 4.015, -1.422], [-4.015, 8.029, -1.422], [0.0, 0.0, -1.422], [0.0, 4.015, -1.422], [0.0, 8.029, -1.422], [-6.022, 4.015, 0.0], [2.007, 4.015, 0.0], [2.007, 8.029, 0.0], [-2.007, 4.015, 0.0], [-2.007, 8.029, 0.0], [-2.007, 10.037, 1.411], [-6.022, 6.022, 1.411], [2.007, 6.022, 1.411], [-2.007, 2.007, 1.411], [-2.007, 6.022, 1.411], [0.0, 10.037, 2.822], [-4.015, 6.022, 2.822], [-4.015, 10.037, 2.822], [0.0, 2.007, 2.822], [0.0, 6.022, 2.822], [-4.015, 4.015, 4.245], [-4.015, 8.029, 4.245], [0.0, 0.0, 4.245], [0.0, 4.015, 4.245], [0.0, 8.029, 4.245], [-5.994, 3.998, 5.675], [1.983, 4.067, 5.626], [1.979, 8.04, 5.69], [-1.991, 3.971, 5.734], [-1.993, 8.006, 5.647], [-6.031, 6.082, 6.979], [-1.899, 9.983, 7.068], [-1.952, 6.023, 7.085], [1.938, 6.028, 7.091], [-2.0, 1.958, 7.21], [-3.968, 10.123, 8.324], [-4.052, 6.173, 8.39], [0.096, 1.763, 8.534], [-0.011, 6.147, 8.635], [-0.007, 9.92, 8.708], [-5.233, 4.348, 9.49], [-0.472, 3.975, 9.762], [-4.012, 8.203, 9.842], [-3.588, 11.529, 10.487], [0.61, 8.088, 10.547], [-0.931, 1.575, 10.972], [2.254, 6.195, 11.202], [-4.892, 2.438, 11.35], [-1.822, 7.834, 11.484], [1.296, 3.72, 11.539], [-3.54, 4.81, 11.536], [-1.498, 3.684, 12.458], [-5.785, 5.5, 12.485], [-4.192, 8.491, 12.498], [-0.131, 6.055, 12.541], [1.168, 9.363, 12.861], [-2.904, 11.012, 13.031], [-2.741, 6.341, 13.677], [2.524, 7.152, 13.78], [-0.086, 1.662, 13.863], [-1.336, 8.975, 13.902], [-4.129, 3.633, 13.926], [1.335, 4.336, 14.056], [-5.128, 6.505, 15.168], [-3.81, 9.242, 15.194], [-1.184, 4.515, 15.233], [0.169, 7.126, 15.271], [-2.464, 1.871, 15.371], [-6.52, 3.916, 15.4], [-2.256, 7.319, 16.545], [1.77, 5.356, 16.638], [-3.602, 4.652, 16.605], [0.42, 2.65, 16.651], [-0.917, 9.996, 16.66], [3.071, 8.004, 16.619], [-0.726, 5.462, 17.974], [-4.662, 7.45, 17.952], [-2.041, 2.808, 18.072], [-6.01, 4.806, 18.058], [0.638, 8.151, 17.997], [-3.345, 10.135, 17.952], [0.863, 3.538, 19.261], [-3.127, 5.587, 19.411], [-0.471, 0.884, 19.315], [-4.461, 2.923, 19.4], [2.211, 6.267, 19.296], [-1.777, 8.266, 19.352], [-5.551, 5.722, 20.789], [-1.568, 3.74, 20.814], [-2.884, 11.058, 20.704], [1.107, 9.083, 20.758], [-4.217, 8.358, 20.629], [-0.255, 6.401, 20.687]]}, "structure_relaxed_in_r2scan": {"lattice_angstrom": [[4.015, 8.029, 0.0], [-8.029, 4.015, 0.0], [3.614, -2.282, 35.952]], "species": ["Nb", "Nb", "Nb", "Nb", "Nb", "Nb", "Nb", "Nb", "Nb", "Nb", "Nb", "Nb", "As", "As", "As", "Nb", "Nb", "Nb", "As", "As", "Al", "Al", "Al", "As", "As", "As", "As", "As", "Ga", "Ga", "Ga", "Ga", "Ga", "As", "As", "As", "As", "As", "Al", "Al", "Al", "Al", "Al", "As", "As", "As", "As", "As", "Ga", "Ga", "Ga", "Ga", "Ga", "As", "As", "As", "As", "As", "Al", "Al", "Al", "Al", "Al", "As", "As", "As", "As", "As", "Ga", "Ga", "Ga", "Ga", "Ga", "As", "As", "As", "As", "As", "Al", "Al", "Al", "Al", "Al", "As", "As", "As", "As", "As", "Ga", "Ga", "Ga", "Nb", "Nb", "Ga", "Ga", "Nb", "As", "As", "As", "Nb", "Nb", "Nb", "Nb", "As", "As", "Nb", "Nb", "Nb", "Nb", "Nb", "Nb", "Nb", "Nb", "Nb", "Nb", "Nb", "Nb", "Nb", "Nb", "Nb", "Nb", "Nb", "Nb", "Nb", "Nb", "Nb", "Nb", "Nb", "Nb", "Nb", "Nb", "Nb", "Nb", "Nb", "Nb", "Nb", "Nb", "Nb", "Nb", "Nb", "Nb"], "cartesian_positions_angstrom": [[-2.246, 6.796, -14.178], [-3.629, 4.018, -14.004], [-0.943, 9.427, -13.973], [3.133, 7.466, -13.918], [1.808, 4.796, -13.89], [0.43, 2.117, -13.851], [0.638, 7.493, -12.776], [-3.422, 9.559, -12.628], [-2.075, 2.191, -12.56], [-4.51, 6.858, -12.553], [-5.981, 4.257, -12.476], [-0.893, 4.976, -12.475], [-1.846, 7.598, -11.675], [1.116, 3.536, -11.608], [-3.459, 4.342, -11.426], [-0.284, 0.646, -11.136], [-0.588, 9.986, -11.141], [2.279, 5.896, -10.805], [1.301, 8.293, -10.485], [-3.043, 10.605, -10.309], [-5.844, 5.821, -10.044], [-1.939, 2.686, -9.778], [-1.93, 5.809, -9.839], [0.214, 5.969, -8.688], [0.146, 1.916, -8.565], [-3.97, 6.054, -8.478], [-4.009, 2.13, -8.489], [-4.422, 10.005, -8.421], [0.068, 8.014, -7.205], [0.044, 4.055, -7.152], [3.956, 8.009, -7.052], [-3.982, 8.014, -7.042], [-4.052, 4.067, -7.028], [-6.066, 4.014, -5.648], [2.011, 4.006, -5.665], [1.975, 8.038, -5.645], [-1.979, 4.014, -5.693], [-1.939, 8.03, -5.706], [-2.007, 10.037, -4.256], [-6.022, 6.022, -4.256], [2.007, 6.022, -4.256], [-2.007, 2.007, -4.256], [-2.007, 6.022, -4.256], [0.0, 10.037, -2.844], [-4.015, 6.022, -2.844], [-4.015, 10.037, -2.844], [0.0, 2.007, -2.844], [0.0, 6.022, -2.844], [-4.015, 4.015, -1.422], [-4.015, 8.029, -1.422], [0.0, 0.0, -1.422], [0.0, 4.015, -1.422], [0.0, 8.029, -1.422], [-6.022, 4.015, 0.0], [2.007, 4.015, 0.0], [2.007, 8.029, 0.0], [-2.007, 4.015, 0.0], [-2.007, 8.029, 0.0], [-2.007, 10.037, 1.411], [-6.022, 6.022, 1.411], [2.007, 6.022, 1.411], [-2.007, 2.007, 1.411], [-2.007, 6.022, 1.411], [0.0, 10.037, 2.822], [-4.015, 6.022, 2.822], [-4.015, 10.037, 2.822], [0.0, 2.007, 2.822], [0.0, 6.022, 2.822], [-4.015, 4.015, 4.245], [-4.015, 8.029, 4.245], [0.0, 0.0, 4.245], [0.0, 4.015, 4.245], [0.0, 8.029, 4.245], [-6.008, 3.994, 5.66], [1.981, 4.075, 5.629], [1.98, 8.041, 5.688], [-1.994, 3.966, 5.72], [-1.999, 8.002, 5.65], [-6.074, 6.077, 6.966], [-1.932, 9.985, 7.075], [-1.963, 6.011, 7.091], [1.95, 6.033, 7.118], [-1.986, 1.958, 7.207], [-3.968, 10.103, 8.387], [-4.098, 6.133, 8.363], [0.092, 1.744, 8.556], [-0.035, 6.108, 8.63], [-0.012, 9.955, 8.685], [-5.176, 4.286, 9.513], [-0.439, 3.922, 9.748], [-4.071, 8.136, 9.824], [-3.615, 11.59, 10.548], [0.507, 8.075, 10.502], [-1.121, 1.518, 11.006], [2.202, 6.181, 11.236], [-4.836, 2.472, 11.379], [-1.863, 7.911, 11.484], [1.293, 3.692, 11.53], [-3.426, 4.866, 11.543], [-1.46, 3.682, 12.486], [-5.67, 5.522, 12.494], [-4.209, 8.456, 12.499], [-0.18, 6.157, 12.633], [1.092, 9.214, 12.916], [-2.866, 11.066, 13.004], [-2.716, 6.38, 13.768], [2.613, 7.138, 13.814], [-0.026, 1.663, 13.755], [-1.374, 9.017, 13.94], [-4.071, 3.667, 13.923], [1.365, 4.403, 14.01], [-5.12, 6.564, 15.175], [-3.788, 9.269, 15.205], [-1.117, 4.549, 15.232], [0.194, 7.188, 15.263], [-2.406, 1.901, 15.341], [-6.488, 3.964, 15.371], [-2.242, 7.344, 16.565], [1.809, 5.374, 16.602], [-3.581, 4.662, 16.6], [0.44, 2.669, 16.602], [-0.908, 10.018, 16.675], [3.108, 8.035, 16.59], [-0.706, 5.454, 17.934], [-4.66, 7.451, 17.924], [-2.023, 2.81, 18.008], [-5.998, 4.809, 17.999], [0.668, 8.162, 17.953], [-3.335, 10.165, 17.94], [0.879, 3.551, 19.226], [-3.128, 5.584, 19.332], [-0.445, 0.905, 19.274], [-4.453, 2.92, 19.337], [2.234, 6.272, 19.268], [-1.77, 8.255, 19.31], [-5.56, 5.716, 20.722], [-1.559, 3.721, 20.724], [-2.869, 11.042, 20.69], [1.098, 9.065, 20.718], [-4.209, 8.351, 20.596], [-0.245, 6.381, 20.611]]}}, {"contact_face": "(211)", "contact_strains_percent": [1.3, -0.7], "area_angstrom2": 80.6, "formula": "Al20As45Ga22Nb55", "electron_barrier_eV": 0.88, "hole_barrier_eV": 0.86, "interface_energy_J_per_m2": 0.42, "k_mesh": [6, 2, 1], "largest_force_eV_per_angstrom": 0.057, "relaxation_settled": true, "thickest_mixed_layer_angstrom": 0.7, "contact_atoms": 55, "contact_atoms_over_3.6_angstrom_from_the_semiconductors": 26, "structure_from_the_learned_potential": {"lattice_angstrom": [[4.015, 4.015, 0.0], [-12.044, 8.029, 0.0], [-5.074, 2.01, 36.836]], "species": ["Nb", "Nb", "Nb", "Nb", "Nb", "Nb", "Nb", "Nb", "Nb", "Nb", "Nb", "Nb", "As", "As", "Nb", "Nb", "Nb", "Nb", "As", "As", "As", "Ga", "Al", "Ga", "Al", "Al", "Al", "Al", "As", "As", "As", "As", "As", "Ga", "Ga", "Ga", "Ga", "Ga", "As", "As", "As", "As", "As", "Al", "Al", "Al", "Al", "Al", "As", "As", "As", "As", "As", "Ga", "Ga", "Ga", "Ga", "Ga", "As", "As", "As", "As", "As", "Al", "Al", "Al", "Al", "Al", "As", "As", "As", "As", "As", "Ga", "Ga", "Ga", "Ga", "Ga", "As", "As", "As", "As", "As", "Al", "Al", "Al", "Al", "Al", "As", "As", "As", "As", "As", "Ga", "Ga", "Ga", "Ga", "Ga", "As", "As", "Nb", "Nb", "Nb", "As", "As", "As", "Nb", "Nb", "Nb", "Nb", "Nb", "Nb", "Nb", "Nb", "Nb", "Nb", "Nb", "Nb", "Nb", "Nb", "Nb", "Nb", "Nb", "Nb", "Nb", "Nb", "Nb", "Nb", "Nb", "Nb", "Nb", "Nb", "Nb", "Nb", "Nb", "Nb", "Nb", "Nb", "Nb", "Nb", "Nb", "Nb"], "cartesian_positions_angstrom": [[-9.886, 8.694, -15.441], [-6.571, 5.395, -15.474], [-1.218, 3.917, -15.342], [-4.595, 7.356, -15.337], [-7.926, 10.669, -15.284], [0.715, 5.966, -15.293], [-2.269, 6.342, -14.095], [-0.876, 0.916, -14.025], [-4.275, 4.304, -14.033], [1.094, 2.938, -13.943], [-5.701, 9.599, -13.89], [-7.695, 7.602, -13.86], [-3.325, 8.752, -13.091], [-10.536, 7.994, -13.032], [-1.927, 3.113, -12.627], [-5.133, 6.665, -12.63], [-0.091, 5.313, -12.586], [-8.634, 10.111, -12.512], [-2.874, 5.338, -11.758], [2.221, 4.348, -11.633], [-6.623, 8.565, -11.526], [-5.258, 3.92, -11.554], [0.373, 2.579, -11.286], [-9.819, 8.933, -10.149], [-5.96, 6.075, -10.035], [-2.114, 2.3, -10.005], [-6.095, 10.408, -9.789], [-2.069, 6.474, -9.667], [0.006, 1.968, -8.682], [-7.988, 5.988, -8.6], [-8.134, 9.987, -8.538], [0.001, 6.015, -8.477], [-4.094, 6.088, -8.4], [-8.069, 11.998, -7.148], [-8.001, 8.008, -7.121], [0.048, 3.948, -7.144], [-4.031, 8.098, -7.033], [-3.992, 4.028, -7.035], [-10.047, 8.018, -5.717], [-2.001, 8.035, -5.651], [-6.036, 8.039, -5.645], [2.009, 4.02, -5.678], [-1.956, 4.004, -5.684], [-6.022, 10.037, -4.256], [-2.007, 6.022, -4.256], [-6.022, 6.022, -4.256], [-10.037, 10.037, -4.256], [-2.007, 2.007, -4.256], [-8.029, 6.022, -2.844], [0.0, 6.022, -2.844], [-4.015, 6.022, -2.844], [-8.029, 10.037, -2.844], [0.0, 2.007, -2.844], [-8.029, 8.029, -1.422], [-4.015, 4.015, -1.422], [-4.015, 8.029, -1.422], [0.0, 0.0, -1.422], [0.0, 4.015, -1.422], [-10.037, 8.029, 0.0], [-2.007, 8.029, 0.0], [-6.022, 8.029, 0.0], [2.007, 4.015, 0.0], [-2.007, 4.015, 0.0], [-6.022, 10.037, 1.411], [-2.007, 6.022, 1.411], [-6.022, 6.022, 1.411], [-10.037, 10.037, 1.411], [-2.007, 2.007, 1.411], [-8.029, 6.022, 2.822], [0.0, 6.022, 2.822], [-4.015, 6.022, 2.822], [-8.029, 10.037, 2.822], [0.0, 2.007, 2.822], [-8.029, 8.029, 4.245], [-4.015, 4.015, 4.245], [-4.015, 8.029, 4.245], [0.0, 0.0, 4.245], [0.0, 4.015, 4.245], [-10.01, 7.932, 5.636], [-2.006, 8.044, 5.76], [-6.011, 7.966, 5.734], [2.006, 4.03, 5.64], [-2.039, 4.111, 5.646], [-10.026, 9.969, 6.919], [-2.07, 2.094, 6.959], [-5.947, 9.983, 7.115], [-2.062, 6.034, 7.187], [-6.004, 6.006, 7.258], [-0.012, 2.066, 8.199], [-8.042, 10.094, 8.366], [0.023, 5.902, 8.501], [-8.044, 5.958, 8.73], [-4.009, 6.168, 8.782], [3.377, 4.143, 9.542], [0.813, 3.831, 9.75], [-3.907, 3.884, 9.81], [-8.147, 8.242, 9.84], [-3.985, 8.224, 10.547], [-10.552, 8.399, 10.996], [-1.702, 3.859, 10.987], [-3.356, 5.733, 11.828], [-8.709, 6.799, 11.958], [0.052, 2.298, 12.066], [-6.717, 8.856, 12.233], [-5.303, 3.692, 12.215], [2.075, 4.344, 12.471], [-4.221, 8.035, 13.177], [-6.251, 6.084, 13.173], [-7.524, 11.353, 13.263], [-2.831, 2.796, 13.251], [-0.846, 4.83, 13.272], [-9.563, 9.386, 13.307], [-3.956, 5.065, 14.527], [-0.582, 1.686, 14.664], [-9.274, 6.302, 14.623], [-7.324, 8.294, 14.715], [-1.937, 7.009, 14.688], [1.387, 3.646, 14.842], [-8.273, 10.667, 16.025], [0.405, 6.056, 16.008], [-6.964, 5.318, 15.944], [-10.304, 8.672, 15.998], [-1.614, 4.044, 15.985], [-4.953, 7.308, 15.974], [-1.279, 1.006, 17.391], [-4.633, 4.345, 17.341], [-7.964, 7.637, 17.411], [0.727, 3.01, 17.465], [-2.626, 6.348, 17.394], [-5.952, 9.648, 17.364], [-2.27, 3.351, 18.711], [-5.628, 6.64, 18.749], [-8.969, 10.038, 18.758], [-0.264, 5.358, 18.764], [-3.623, 8.653, 18.741], [-10.975, 8.034, 18.694], [-3.274, 5.659, 20.142], [-6.626, 9.014, 20.068], [2.052, 4.34, 20.154], [-5.286, 3.654, 20.098], [-8.634, 7.01, 20.087], [0.045, 2.34, 20.189]]}, "structure_relaxed_in_r2scan": {"lattice_angstrom": [[4.015, 4.015, 0.0], [-12.044, 8.029, 0.0], [-5.123, 1.977, 36.742]], "species": ["Nb", "Nb", "Nb", "Nb", "Nb", "Nb", "Nb", "Nb", "Nb", "Nb", "Nb", "Nb", "As", "As", "Nb", "Nb", "Nb", "Nb", "As", "As", "As", "Ga", "Al", "Ga", "Al", "Al", "Al", "Al", "As", "As", "As", "As", "As", "Ga", "Ga", "Ga", "Ga", "Ga", "As", "As", "As", "As", "As", "Al", "Al", "Al", "Al", "Al", "As", "As", "As", "As", "As", "Ga", "Ga", "Ga", "Ga", "Ga", "As", "As", "As", "As", "As", "Al", "Al", "Al", "Al", "Al", "As", "As", "As", "As", "As", "Ga", "Ga", "Ga", "Ga", "Ga", "As", "As", "As", "As", "As", "Al", "Al", "Al", "Al", "Al", "As", "As", "As", "As", "As", "Ga", "Ga", "Ga", "Ga", "Ga", "As", "As", "Nb", "Nb", "Nb", "As", "As", "As", "Nb", "Nb", "Nb", "Nb", "Nb", "Nb", "Nb", "Nb", "Nb", "Nb", "Nb", "Nb", "Nb", "Nb", "Nb", "Nb", "Nb", "Nb", "Nb", "Nb", "Nb", "Nb", "Nb", "Nb", "Nb", "Nb", "Nb", "Nb", "Nb", "Nb", "Nb", "Nb", "Nb", "Nb", "Nb", "Nb"], "cartesian_positions_angstrom": [[-9.924, 8.824, -15.423], [-6.558, 5.463, -15.468], [-1.227, 4.019, -15.308], [-4.581, 7.442, -15.37], [-7.942, 10.786, -15.318], [0.73, 6.055, -15.311], [-2.277, 6.425, -14.066], [-0.917, 1.033, -13.984], [-4.305, 4.392, -14.051], [1.069, 3.037, -13.934], [-5.723, 9.687, -13.936], [-7.699, 7.706, -13.919], [-3.324, 8.813, -13.078], [-10.598, 8.047, -13.045], [-2.004, 3.219, -12.549], [-5.16, 6.734, -12.65], [-0.106, 5.342, -12.55], [-8.69, 10.18, -12.507], [-2.929, 5.458, -11.719], [2.155, 4.37, -11.601], [-6.673, 8.622, -11.574], [-5.106, 3.894, -11.533], [0.375, 2.524, -11.286], [-9.75, 8.919, -10.171], [-5.942, 6.024, -10.052], [-2.13, 2.292, -9.948], [-6.093, 10.397, -9.819], [-2.068, 6.526, -9.647], [-0.003, 1.967, -8.671], [-7.977, 5.973, -8.602], [-8.118, 9.989, -8.523], [-0.018, 6.022, -8.44], [-4.09, 6.088, -8.384], [-8.066, 12.003, -7.139], [-7.995, 7.997, -7.125], [0.041, 3.944, -7.134], [-4.041, 8.094, -7.029], [-3.996, 4.034, -7.017], [-10.041, 8.015, -5.71], [-2.012, 8.035, -5.645], [-6.041, 8.037, -5.638], [2.008, 4.016, -5.672], [-1.961, 4.003, -5.672], [-6.022, 10.037, -4.256], [-2.007, 6.022, -4.256], [-6.022, 6.022, -4.256], [-10.037, 10.037, -4.256], [-2.007, 2.007, -4.256], [-8.029, 6.022, -2.844], [0.0, 6.022, -2.844], [-4.015, 6.022, -2.844], [-8.029, 10.037, -2.844], [0.0, 2.007, -2.844], [-8.029, 8.029, -1.422], [-4.015, 4.015, -1.422], [-4.015, 8.029, -1.422], [0.0, 0.0, -1.422], [0.0, 4.015, -1.422], [-10.037, 8.029, 0.0], [-2.007, 8.029, 0.0], [-6.022, 8.029, 0.0], [2.007, 4.015, 0.0], [-2.007, 4.015, 0.0], [-6.022, 10.037, 1.411], [-2.007, 6.022, 1.411], [-6.022, 6.022, 1.411], [-10.037, 10.037, 1.411], [-2.007, 2.007, 1.411], [-8.029, 6.022, 2.822], [0.0, 6.022, 2.822], [-4.015, 6.022, 2.822], [-8.029, 10.037, 2.822], [0.0, 2.007, 2.822], [-8.029, 8.029, 4.245], [-4.015, 4.015, 4.245], [-4.015, 8.029, 4.245], [0.0, 0.0, 4.245], [0.0, 4.015, 4.245], [-10.013, 7.943, 5.622], [-1.998, 8.029, 5.738], [-6.005, 7.955, 5.702], [2.014, 4.042, 5.633], [-2.033, 4.104, 5.641], [-10.002, 9.98, 6.921], [-2.05, 2.097, 6.984], [-5.94, 9.971, 7.075], [-2.041, 6.026, 7.192], [-5.982, 5.992, 7.225], [0.026, 2.101, 8.206], [-8.007, 10.082, 8.355], [0.033, 5.881, 8.524], [-8.024, 6.002, 8.632], [-4.002, 6.151, 8.752], [3.403, 4.151, 9.499], [0.912, 3.828, 9.788], [-3.951, 3.885, 9.805], [-8.195, 8.222, 9.842], [-4.055, 8.333, 10.49], [-10.606, 8.485, 11.031], [-1.747, 3.941, 10.954], [-3.398, 5.833, 11.737], [-8.798, 6.906, 12.024], [-0.036, 2.38, 12.018], [-6.827, 8.993, 12.221], [-5.394, 3.765, 12.119], [1.957, 4.403, 12.469], [-4.333, 8.101, 13.123], [-6.321, 6.129, 13.121], [-7.643, 11.452, 13.315], [-2.946, 2.862, 13.245], [-0.96, 4.868, 13.257], [-9.67, 9.462, 13.338], [-4.062, 5.086, 14.488], [-0.706, 1.737, 14.704], [-9.373, 6.335, 14.637], [-7.419, 8.33, 14.682], [-2.052, 7.039, 14.591], [1.273, 3.701, 14.832], [-8.387, 10.703, 16.048], [0.288, 6.088, 16.006], [-7.047, 5.319, 15.903], [-10.402, 8.696, 16.035], [-1.733, 4.083, 15.981], [-5.038, 7.316, 15.903], [-1.366, 1.055, 17.388], [-4.72, 4.375, 17.294], [-8.03, 7.652, 17.358], [0.641, 3.053, 17.445], [-2.718, 6.384, 17.322], [-6.015, 9.655, 17.323], [-2.359, 3.409, 18.67], [-5.695, 6.672, 18.661], [-9.033, 10.058, 18.695], [-0.368, 5.42, 18.703], [-3.681, 8.67, 18.662], [-11.041, 8.057, 18.638], [-3.355, 5.734, 20.081], [-6.671, 9.035, 19.994], [1.999, 4.415, 20.055], [-5.377, 3.733, 20.05], [-8.678, 7.027, 20.004], [-0.02, 2.411, 20.066]]}}], "notes_on_the_results": {"notes": ["in cells 1, 2 and 3 the two interfaces together are rich in the semiconductor's anions, as the search could choose among a face's endings and add atoms; a real contact with fewer to draw on could have another barrier", "in 1 of its 4 cells the two crystals have mixed, so the interface isn't abrupt: the barrier there is that of the mixed layer found, and not of the contact's own crystal and face, and the interface energy includes the heat of that reaction, as far as this thin cell and short search let it go", "the search could add or remove atoms at the chemical potentials given, as if from a reservoir, and the interface energy includes what that gained; had the two crystals been their only source, with pure elements left over or the alloy's proportions shifted, the same cells would give 0.63 J/m², or less if those elements reacted in turn", "along (001) this ordered alloy is a stack of pure planes, and the search tried only three of each face's four endings, so which parent compound's layer meets the contact, and a surplus of up to a plane, may come from that limit or from only a slight preference"]}, "run_times": ["structure search with the learned potential PET-MAD, 7 runs (87 to 169 atoms): 312 to 704 s each on 16 vCPUs (AMD EPYC, Intel Xeon).", "r²SCAN relaxation in our DFT code, 4 runs (87 to 142 atoms): 137 to 271 s each on 16 vCPUs (AMD EPYC).", "r²SCAN single point in our DFT code (114 atoms): 492 s on 16 vCPUs (AMD EPYC).", "r²SCAN single point in our DFT code, 2 runs (87 to 142 atoms): 120 to 171 s each on 16 vCPUs (AMD EPYC).", "r²SCAN single point in our DFT code (141 atoms): 260 s on 60 vCPUs (AMD EPYC)."]}